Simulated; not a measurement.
{"formula": "FeH", "space_group": "P6_3/mmc", "property": "relaxed structure and formation energy", "method": {"name": "r²SCAN", "program": "dft", "known_error": "On magnetic metals in our tests, it missed measured formation enthalpies by 0.08 eV per atom and volumes by 2% on average. Its competing phases and elements may have used any of our builds. Put on one zero, their energies agreed within 0.13 meV per atom in nine of ten, but about one magnetic run in fifty ended in another state."}, "notes": ["A learned potential took the relaxation's first steps, and DFT finished it. No distortion of lower symmetry was looked for, except any that an order of spins or orbitals brings, so the crystal may be unstable against one.", "The hull is built from a list of measured and predicted phases of these elements, in the same method. Most of those were relaxed by a learned potential and then loosely by DFT, which in a few left the potential's cell as it was.", "In our tests the cohesive energies of 22 transition metals missed by 0.4 eV per atom on average, and a compound carries its elements' errors in proportion.", "The states at the Fermi level are averaged over about 0.1 eV.", "The formation energy leaves out zero-point energy, which matters with so much hydrogen.", "A label such as Fe1 counts that element's sites, in the structure's order.", "r²SCAN can give a metal moments that are too large, or that the real one lacks, and can choose the wrong order.", "r²SCAN puts the magnetic metals Cr, Fe and Co too low in energy beside many of their compounds, so this crystal's energy above the hull may be too high."], "caution": "Some of these results are doubtful; see the notes after them.", "structure": {"cell": {"a": 2.632, "c": 9.127}, "sites": [["Fe", "2a", 0, 0, 0], ["Fe", "2c", "1/3", "2/3", 0.25], ["H", "4f", "1/3", "2/3", 0.6221]], "relaxed_in": "r²SCAN", "before_relaxation": {"source": "a calculated one from the Open Quantum Materials Database", "space_group": "P6_3/mmc", "cell": {"a": 2.628, "c": 8.575}, "sites": [["Fe", "2a", 0, 0, 0], ["Fe", "2c", "1/3", "2/3", 0.25], ["H", "4f", "1/3", "2/3", 0.6216]]}}, "values": {"formation_energy_eV_per_atom": 0.071, "energy_above_hull_meV_per_atom": 71, "cohesive_energy_eV_per_atom": 3.43, "band_gap_eV": 0.0, "states_at_fermi_level_per_eV_per_atom": 0.47, "unenhanced_sommerfeld_coefficient_mJ_per_K2_per_mol_of_atoms": 1.11, "density_g_per_cm3": 6.9, "volume_Å3_per_atom": 6.85, "magnetic_order": "ferromagnetic", "kind_of_order_is_decided_in_this_method": true, "net_moment_μB_per_formula_unit": 2.59, "dimensions_of_bonding": 3, "is_polar": false, "nearest_neighbours_Å": {"Fe–H": 1.88}, "neighbours": {"Fe1": "6 H at 1.88 Å and 12 Fe (6 at 2.63 and 6 at 2.74 Å) [FeH₆ octahedron]", "Fe2": "6 H at 1.92 Å and 12 Fe (6 at 2.63 and 6 at 2.74 Å) [FeH₆ trigonal prism]", "H": "6 Fe (3 at 1.88 and 3 at 1.92 Å)"}, "lowest_mixture_of_other_formulas": [{"formula": "Fe", "share_of_atoms": 0.5}, {"formula": "H2", "share_of_atoms": 0.5}], "energy_above_that_mixture_meV_per_atom": 71}, "measured": ["Measured on FeH (ε' (double hcp), P63/mmc): saturation moment per atom 1.1 μB (0 K, approximate, x about 1)."], "notes_on_the_results": {"notes": ["In a separate calculation of its elastic constants at 0 K, a strain lowered the structure's energy, so it came out mechanically unstable. These values are for it undistorted.", "Through its 6 H, each Fe shares edges with 12 Fe, and corners with 6 Fe (Fe–H–Fe 179°).", "The formation energy is relative to ferromagnetic bcc Fe and H₂ molecules.", "Another structure of this formula, one from the Materials Project in space group Fm-3m, lies 11 meV per atom below the crystal. That structure has a formation energy of 0.060 eV per atom and 6.8 Å³ per atom, and is listed with 2 atoms in its primitive cell. On its own mesh of k-points, that structure's gap is zero in r²SCAN (a full calculation may find another magnetic order, and a gap that differs by about 1 eV)."]}, "run_times": {"relaxation_and_ground_state": ["r²SCAN single point, 8 runs (8 atoms): from 6 s (1,125 k-points, light settings) to 14 s (2,166 k-points, spin-polarised) on 4 vCPUs (AMD EPYC), summing to 81 s.", "r²SCAN single point, 4 runs (spin-polarised): from 8 s to 12 s (both of those: 16 atoms, 640 k-points, light settings) on 16 vCPUs (AMD EPYC), summing to 39 s.", "r²SCAN relaxation, 5 runs (spin-polarised): from 9 s (8 atoms, 980 k-points, 10 steps) to 22 s (16 atoms, 324 k-points, 9 steps) on 16 vCPUs (AMD EPYC), summing to 71 s.", "r²SCAN single point with band energies (8 atoms, 2,166 k-points, bands at 345 k-points, spin-polarised): 25 s on 16 vCPUs (Intel Xeon).", "Together these used 41 vCPU-minutes."]}}